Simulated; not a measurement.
{"formula": "Li2SrGeO4", "space_group": "P3_121", "property": "relaxed structure and formation energy", "method": {"name": "r²SCAN", "program": "dft", "known_error": "On oxides and halides in our tests, it missed measured formation enthalpies by 0.07 eV per atom and volumes by 1% on average. Its competing phases and elements may have used any of our builds. Put on one zero, their energies agreed within 0.13 meV per atom in nine of ten, but about one magnetic run in fifty ended in another state."}, "notes": ["A learned potential took the relaxation's first steps, and DFT finished it. No distortion of lower symmetry was looked for, except any that an order of spins or orbitals brings, so the crystal may be unstable against one.", "The hull is built from a list of measured and predicted phases of these elements, in the same method. Most of those were relaxed by a learned potential and then loosely by DFT, which in a few left the potential's cell as it was.", "A label such as O1 counts that element's sites, in the structure's order.", "The formation energy is relative to bcc Li, fcc Sr (ferromagnetic in r²SCAN, unlike the real metal; the moments lower that metal by about 8 meV per Sr atom), diamond Ge and O₂ molecules.", "The gap in r²SCAN is typically 20 to 30% too narrow, by our tests."], "values": {"formation_energy_eV_per_atom": -2.438, "energy_above_hull_meV_per_atom": 0, "cohesive_energy_eV_per_atom": 4.96, "band_gap_eV": 4.71, "gap_is_direct": true, "least_direct_gap_eV": 4.71, "density_g_per_cm3": 4.14, "volume_Å3_per_atom": 11.94, "magnetic_order": "none", "dimensions_of_bonding": 3, "is_polar": false, "nearest_neighbours_Å": {"Ge–O": 1.76, "Li–O": 1.93, "Sr–O": 2.57}, "neighbours": {"Li": "4 O at 1.93 to 2.00 Å [LiO₄, with angles of 97 to 133°]", "Sr": "8 O (2 at 2.57, 4 at 2.67 and 2 at 2.68 Å)", "Ge": "4 O (2 at 1.76 and 2 at 1.77 Å) [GeO₄ tetrahedron, angles 106 to 115°]", "O1": "1 Ge at 1.76 Å, 2 Li at 1.95 and 1.97 Å and 2 Sr at 2.67 and 2.68 Å", "O2": "1 Ge at 1.77 Å, 2 Li at 1.93 and 2.00 Å and 2 Sr at 2.57 and 2.67 Å"}, "shortest_distances_of_other_pairs_Å": {"Li–Sr": 2.84, "Li–Ge": 3.04, "Sr–Ge": 3.34, "Li–Li": 3.46}, "lowest_mixture_of_other_formulas": [{"formula": "Li4GeO4", "space_group": "Cmcm", "share_of_atoms": 0.562, "formation_energy_eV_per_atom": -2.148, "structure_is_from": "the Materials Project"}, {"formula": "Sr2GeO4", "space_group": "Pna2_1", "share_of_atoms": 0.438, "formation_energy_eV_per_atom": -2.746, "structure_is_from": "the Materials Project"}], "energy_above_that_mixture_meV_per_atom": -29}, "structure": {"cell": {"a": 5.115, "c": 12.643}, "sites": [["Li", "6c", 0.0692, 0.4127, 0.4205], ["Sr", "3a", 0.415, 0, "1/3"], ["Ge", "3b", 0.2824, 0, "5/6"], ["O", "6c", 0.0453, 0.5069, 0.055], ["O", "6c", 0.0834, 0.7611, 0.4978]], "relaxed_in": "r²SCAN", "before_relaxation": {"source": "a guess, made by putting other elements into another crystal's structure, and relaxing or resizing it with learned potentials", "space_group": "P3_121", "cell": {"a": 5.114, "c": 12.623}, "sites": [["Li", "6c", 0.0709, 0.4125, 0.4206], ["Sr", "3a", 0.4161, 0, "1/3"], ["Ge", "3b", 0.2817, 0, "5/6"], ["O", "6c", 0.0441, 0.507, 0.0552], ["O", "6c", 0.0842, 0.7622, 0.4978]]}}, "notes_on_the_results": {"notes": ["Through its 4 O, Li shares a face with 1 Sr, edges with 2 Sr, and corners with 4 Li (Li–O–Li 124 to 128°), 1 Sr and 4 Ge. Through its 8 O, Sr shares faces with 2 Li, edges with 4 Li and 2 Ge, and corners with 2 Li, 8 Sr and 4 Ge. Through its 4 O, Ge shares edges with 2 Sr, and corners with 8 Li and 4 Sr.", "Another structure of this formula, one from OQMD in space group I-42m, lies 6 meV per atom above the crystal.", "The relaxed crystal is itself among the listed phases, one built by analogy with a form of Li₂SrSiO₄.", "No moments survive from a start with parallel spins.", "The band gap is direct, at Γ."]}, "run_times": {"relaxation_and_ground_state": ["The learned potential PET-MAD, first guess at the structure, which DFT may not use (24 atoms): 12 s on 4 vCPUs (AMD EPYC).", "r²SCAN single point, 2 runs (24 atoms): 21 s (144 k-points) and 26 s (50 k-points, spin-polarised) on 4 vCPUs (AMD EPYC).", "r²SCAN relaxation (24 atoms, 50 k-points, 5 steps): 9 s on 16 vCPUs (Intel Xeon).", "r²SCAN single point with band energies (24 atoms, 50 k-points, bands at 51 k-points): 14 s on 16 vCPUs (AMD EPYC).", "r²SCAN single point with band energies (24 atoms, 50 k-points, bands at 10 k-points): 18 s on 4 vCPUs (AMD EPYC).", "Together these used 11 vCPU-minutes."]}}